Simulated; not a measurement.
{"formula": "AuIn5S8", "space_group": "F-43m", "property": "Seebeck coefficient against doping and temperature", "of": {"carriers": "electrons"}, "method": {"name": "Boltzmann equation at a constant relaxation time, on HSE06's bands with spin–orbit coupling, as our own script fitted them to its levels and r²SCAN's", "program": "The DFT code and BoltzTraP2 26.3.1", "known_error": "In our tests on five undoped semimetals at 300 K, it had the wrong sign in two, and missed the measured coefficients by 8 to 79 μV/K, while it gave another, Fe₂VAl, a false gap of about 1 eV. In later tests with the DFT code on ScAs and WSi₂, whose bands overlap by over 1 eV, it had the right signs, and missed their small coefficients by up to 7 μV/K. In our tests on 16 doped crystals with gaps under 1 eV in r²SCAN, it missed 66 measured coefficients by 20 μV/K in the median, and nine in ten by under 70."}, "notes": ["BoltzTraP2 interpolated the bands from 119 k-points that symmetry leaves distinct, and misses further points near the edges by about 2 meV.", "Each mass is that of one parabolic band with as many electrons and the same conductivity or Seebeck coefficient. Those are of the electrons alone, and count the undoped crystal's own among them.", "While one sign of carrier conducts, the coefficient depends on how the relaxation time changes with energy, and not on its length. The second set of values has scattering in proportion to the density of states, which in doped crystals missed measurements by more, nearly always falling short, and sometimes had the wrong sign.", "The highest power factor is sought among the dopings of 10¹⁷ to 10²¹ per cm³ that give the coefficient the carriers' own sign, and leave the Fermi level within 0.5 eV of the gap.", "Doping only moves the Fermi level in the static crystal's bands, which is crude at 10²¹ per cm³. Phonon drag and polarons are left out, and whether the crystal can be so doped or so heated isn't calculated.", "The remaining notes are on the crystal's structure and ground state.", "The ground state's two gaps alone don't show whether spin–orbit coupling has inverted the bands."], "caution": "Some of these results are doubtful; see the notes after them.", "values": {"net_doping_per_cm3": [1e+18, 1e+19, 1e+20, 1e+21], "seebeck_coefficient_microvolt_per_K": {"300 K": [-228, -79, -22, null], "600 K": [-306, -142, -44, null], "900 K": [-230, -182, -66, null]}, "seebeck_coefficient_with_scattering_by_density_of_states_microvolt_per_K": {"300 K": [-178, -45, -6, null], "600 K": [-255, -92, -12, null], "900 K": [-211, -128, -21, null]}, "conductivity_over_relaxation_time_1e18_per_ohm_m_s": {"300 K": [0.22, 2.0, 14, null], "600 K": [0.22, 1.9, 13, null], "900 K": [0.66, 1.9, 13, null]}, "undoped_seebeck_coefficient_microvolt_per_K": {"600 K": -345, "900 K": -227}, "undoped_seebeck_coefficient_with_scattering_by_density_of_states_microvolt_per_K": {"600 K": -362, "900 K": -223}, "undoped_conductivity_over_relaxation_time_1e18_per_ohm_m_s": {"600 K": 0.064, "900 K": 0.57}, "undoped_carriers_of_each_sign_per_cm3": {"600 K": 3e+17, "900 K": 3e+18}, "fermi_level_above_the_conduction_band_bottom_eV": {"300 K": [0.01, 0.13, 0.49, null], "600 K": [-0.05, 0.11, 0.48, null], "900 K": [-0.03, 0.08, 0.47, null]}, "conductivity_mass_in_electron_masses": {"300 K": [0.13, 0.14, 0.21, null], "600 K": [0.14, 0.15, 0.21, null], "900 K": [0.15, 0.16, 0.21, null]}, "seebeck_mass_in_electron_masses": {"300 K": [0.12, 0.13, 0.16, null], "600 K": [0.13, 0.13, 0.16, null], "900 K": [0.13, 0.14, 0.16, null]}, "highest_power_factor_over_relaxation_time_1e10_W_per_m_K2_s": {"300 K": 1.4, "600 K": 3.8, "900 K": 6.8}, "doping_at_that_power_factor_per_cm3": {"300 K": 4e+18, "600 K": 1e+19, "900 K": 3e+19}, "seebeck_coefficient_at_that_power_factor_microvolt_per_K": {"300 K": -133, "600 K": -132, "900 K": -128}, "gap_of_these_bands_eV": 0.56}, "structure": {"cell": {"a": 10.857}, "sites": [["Au", "4a", 0, 0, 0], ["In", "4c", 0.25, 0.25, 0.25], ["In", "16e", 0.6305, 0.6305, 0.6305], ["S", "16e", 0.3838, 0.3838, 0.3838], ["S", "16e", 0.8684, 0.8684, 0.8684]], "relaxed_in": "r²SCAN", "starting_structure": "a calculated one from the Alexandria database"}, "ground_state": {"method": "r²SCAN", "program": "dft", "energy_above_hull_meV_per_atom": 22, "magnetic_order": "none"}, "notes_on_the_results": {"notes": ["The bands are r²SCAN's, corrected by a fit to HSE06's own levels at 33 k-points. Near the edges the fit misses a point that is left out of it by about 1 meV, on average.", "The bands have a gap of 0.56 eV, against a gap of 0.09 eV in r²SCAN with spin–orbit coupling.", "Within 0.3 eV of their bottom, the conduction bands have minima at Γ (one valley).", "The undoped crystal's own electrons and holes change the coefficient by 10 μV/K or more up to 10¹⁸ per cm³ at 600 K and up to 10¹⁸ at 900 K, and the second set's often at heavier doping and lower temperature too. Those values hang on the gap, and on giving electrons and holes the same relaxation time.", "The undoped values hang on the gap, and the coefficient above all on the assumption that electrons and holes have the same relaxation time. At 300 K the gap is too wide for the sums to give them.", "A null Seebeck coefficient at one doping is where the Fermi level would lie over 0.5 eV beyond the gap, which wasn't calculated.", "The remaining notes are on the crystal's structure and ground state.", "In r²SCAN, a gap as narrow as this crystal's is often half the real one, or less."]}, "run_times": {"this_property": ["r²SCAN+SOC single point with band energies, 6 runs (14 atoms, 4×4×4 k-mesh): from 10 s (bands at 12 k-points) to 50 s (bands at 64 k-points) on 16 vCPUs, summing to 2.2 min.", "Gaussian-process model of a hybrid's correction to the bands, 3 runs: 1 to 2 s each on 4 vCPUs (AMD EPYC), summing to 4 s.", "HSE06+SOC single point with band energies, 2 runs (14 atoms, 16 k-points, light settings): 5.2 min (bands at 12 k-points) and 16 min (bands at 18 k-points) on 16 vCPUs (Intel Xeon).", "BoltzTraP2, band interpolation and Boltzmann transport (14 atoms, 18 bands, 119 irreducible k-points): 6 s on 4 vCPUs (AMD EPYC).", "BoltzTraP2, band interpolation and search for valleys (14 atoms, 18 bands, 119 irreducible k-points): 6 s on 4 vCPUs (AMD EPYC).", "Together these used 6.2 vCPU-hours."]}}